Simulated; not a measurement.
{"formula": "LaMo6Se8", "space_group": "R-3", "property": "a calculation that gave no result", "of": {"calculation": "the spins' linear response", "settings": {"transition": "Curie", "functional": "r2SCAN"}}, "method": {"name": "the spins' linear response, for the crystal as relaxed in r²SCAN", "program": "dft"}, "caution": "The crystal's structure or ground state is in some doubt; see the notes after the results.", "structure": {"cell": {"a": 9.575, "c": 12.071}, "sites": [["La", "3a", 0, 0, 0], ["Mo", "18f", 0.0149, 0.1671, 0.4086], ["Se", "6c", 0, 0, 0.2431], ["Se", "18f", 0.0001, 0.6285, 0.7491]], "relaxed_in": "r²SCAN", "starting_structure": "a calculated one from the Materials Project"}, "ground_state": {"method": "r²SCAN", "program": "dft", "energy_above_hull_meV_per_atom": 0, "magnetic_order": "ferromagnetic", "kind_of_order_is_decided_in_this_method": false}, "notes_on_the_results": {"notes": ["The calculation in r²SCAN gave no ordering temperature. The response couldn't be completed, as happens where a moment dies on the finer mesh or the state is unstable, so there are no values.", "The remaining notes are on the crystal's structure and ground state.", "The magnetic order is undecided, since no order with opposed spins was tried. DFT often gives a metal weak moments that the real one lacks, so this one's may not be real.", "The ground state's Fermi level lies about 0.2 eV below a gap of about 0.9 eV, with 1 hole between them for every 15 atoms."]}, "run_times": {"this_calculation": ["r²SCAN single point (15 atoms, 54 k-points, spin-polarised, light settings): 20 s on 4 vCPUs (AMD EPYC).", "r²SCAN single point with exchange couplings, stopped by an error (15 atoms, 400 k-points, spin-polarised): 2.5 min on 16 vCPUs (AMD EPYC).", "Together these used 42 vCPU-minutes."]}}